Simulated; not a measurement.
{"formula": "Rb4HCl2F", "space_group": "P2/m", "property": "electric field gradients and quadrupole couplings", "method": {"name": "r²SCAN+rVV10", "program": "dft", "known_error": "In our tests on 74 crystals, 83 quadrupole couplings of various elements lay typically 10% from the measured ones, and within 25% four times in five, though small ones can be far off."}, "notes": ["The gradients are for atoms at rest. Vzz is the tensor's principal value of largest size. A coupling is the size of eQVzz/h, for the isotope's tabulated quadrupole moment Q (Stone, IAEA, INDC(NDS)-0833, 2021). A site's number counts its element's sites in the structure's order.", "Our tests had no ²H.", "The remaining notes are on the crystal's structure and ground state.", "The gap in r²SCAN+rVV10 is typically 20 to 30% too narrow, by our tests."], "structure": {"cell": {"a": 7.492, "b": 4.329, "c": 7.576, "beta": 109.23}, "sites": [["Rb", "2m", 0.2683, 0, 0.7856], ["Rb", "2n", 0.2468, 0.5, 0.2173], ["H", "1a", 0, 0, 0], ["Cl", "1f", 0, 0.5, 0.5], ["Cl", "1g", 0.5, 0, 0.5], ["F", "1e", 0.5, 0.5, 0]], "relaxed_in": "r²SCAN+rVV10", "starting_structure": "a calculated one from the Alexandria database"}, "values": {"sites": {"Rb1": {"Vzz_1e21_V_per_m2": 0.36, "asymmetry": 0.15, "isotope": "87Rb", "quadrupole_coupling_size_MHz": 1.17, "highest_NQR_line_MHz": 0.586}, "Rb2": {"Vzz_1e21_V_per_m2": -0.125, "asymmetry": 0.55, "isotope": "87Rb", "quadrupole_coupling_size_MHz": 0.405, "highest_NQR_line_MHz": 0.212}, "H": {"Vzz_1e21_V_per_m2": -0.029, "asymmetry": 0.29, "isotope": "2H", "quadrupole_coupling_size_MHz": 0.002, "highest_NQR_line_MHz": 0.0016}, "Cl1": {"Vzz_1e21_V_per_m2": 1.06, "asymmetry": 0.35, "Vzz_axis": "at 49° to its shortest bond (to Rb)", "isotope": "35Cl", "quadrupole_coupling_size_MHz": 2.09, "highest_NQR_line_MHz": 1.07}, "Cl2": {"Vzz_1e21_V_per_m2": 1.1, "asymmetry": 0.3, "Vzz_axis": "at 47° to its shortest bond (to Rb)", "isotope": "35Cl", "quadrupole_coupling_size_MHz": 2.18, "highest_NQR_line_MHz": 1.11}, "F": {"Vzz_1e21_V_per_m2": -0.3, "asymmetry": 0.78}}}, "ground_state": {"method": "r²SCAN+rVV10", "program": "dft", "energy_above_hull_meV_per_atom": 27, "magnetic_order": "none"}, "notes_on_the_results": {"notes": ["By Löwdin's projections, Cl1's p orbital along the axis of Vzz holds 1.93 electrons, and the two across it 1.94 each on average; Cl2's p orbital along the axis of Vzz holds 1.93 electrons, and the two across it 1.94 each on average. These counts move charge from anions to cations, so they compare only between sites with like neighbours, and to about 0.03 electron. In our tests an imbalance of under 0.2 electron followed the gradient poorly."]}, "run_times": {"this_property": ["r²SCAN+rVV10 single point with electric field gradients (8 atoms, 168 k-points): 17 s on 4 vCPUs (Intel Xeon).", "r²SCAN+rVV10 single point (8 atoms, 168 k-points): 21 s on 4 vCPUs (Intel Xeon).", "Together these used 2.5 vCPU-minutes."]}}